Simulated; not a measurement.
{"subject": "A step of wet etching: the Si–N bond of Si(NH₂)₃–NH₂, attacked in water by water, with 3 further water molecules", "context": "The cluster is a free molecule that stands for one site of silicon nitride, with no lattice to hold it. The etchant is met in rinses and every aqueous bath. Clusters and etchants are crossed systematically, so this needn't be a workable etch, and one step's rate isn't a film's etch rate.", "cluster_smiles": "N[Si:1](N)(N)[NH2:2]", "etchant_smiles": "[OH2:3]", "numbered_atoms": "1 is the centre, 2 leaves it, and 3 or an atom like it attacks. Protons on N, O, S and halogens are free to move, so the names are of the starting forms.", "total_charge": 0, "method": {"search": "A learned potential (OrbMol-v2), with a correction for the solvent that we fitted to DFT, searched at random for the complexes, intermediates and saddles, with protons passing directly or by way of the other molecules. It kept only paths on which the named etchant breaks the named bond, though a water may bind the centre too, and which leave the cluster's other bonds whole. So an attack by another of the molecules, on another bond or on a capping group may be faster. Most of that search ran on a quicker network that we taught to copy the potential, which then refined the lowest. All structures are closed shells, so no path by way of radicals, or of the solid's own electrons and holes, was searched.", "structures_and_vibrations": "B3LYP-D4 in PySCF, in a C-PCM continuum of water with SMD's radii (but at least 2 Å for metals), then converged the lowest candidates, followed each saddle downhill to both its ends by relaxations in short steps, and gave the vibrations, by differences of its forces. Its basis is def2-SVP on H to F, and def2-TZVP on heavier atoms without the main groups' f functions, with diffuse functions on N, chalcogens and halogens. Every structure, vibration and energy here is from DFT or beyond. ", "energies": "Final energies are single points by PySCF, in the def2-TZVPD basis with density fitting, in SMD's continuum of water at 25 °C, with SMD18's radii for Br and I and at least 2 Å for each metal. Elements past Kr have def2's scalar-relativistic core potentials, and there is no other relativity, no spin–orbit coupling and no counterpoise correction. The second continuum is C-PCM, with 1.2 times the van der Waals radii (1.32 Å for H, and at least 2.4 Å for metals) and no surface tensions. The values in a vacuum are on the same structures. There most ions with two or more negative charges don't bind their last electrons, which only the basis holds in. CCSD(T) is a composite estimate of its basis limit in a vacuum, with ωB97M-V's solvation energy added: Hartree–Fock in quadruple zeta, MP2's correlation extrapolated from triple and quadruple zeta (both by PySCF), and Psi4's DLPNO-CCSD(T) less its local MP2 in triple zeta, with its normal cut-offs, but for a tight one on pairs and looser ones on triples. The bases are jun-cc-pV(n+d)Z for H, B to F and Al to Cl, cc-pwCVnZ for the d block, and aug-cc-pwCVnZ less its highest diffuse shell for the heavier p block, with core potentials from Cu on. The d block's outer cores and the heavier p block's d shells are correlated, and other cores are frozen. On 14 small reactions of ours, the local approximation was 0.014 eV (0.6% of their mean size) from canonical CCSD(T) on average, and at most 0.04 eV (3%), and bound every complex a little too weakly.", "charges_and_bond_orders": "Charges, Wiberg's bond orders (both in intrinsic atomic orbitals) and frontier levels are ωB97M-V's in SMD. Atoms are numbered by their lines in that point's own structure, and angles are in degrees.", "free_energies": "A free energy adds to each method's energy the zero-point and thermal terms of a rigid rotor and harmonic oscillator, with Grimme's free-rotor entropy for soft modes, at 1 mol/L. Each state is the lowest arrangement that was found for it, with no symmetry number or entropy of conformers, so values are for one bond. Changes of conformer and of hydrogen bonds, the moves of protons away from an intermediate's centre or within the reactants' and products' complexes, and a metal's uptake of water are all taken to be fast.", "barriers_and_rates": "The barrier is the largest rise in free energy along the path, from the separate reactants, their complex, or any intermediate that is reached before that rise's top. B3LYP-D4, with estimated thermal terms, judges which minima off the path are so reached. But where such a minimum seemed deep enough to raise the barrier, and its way in lay within about 30 kJ/mol of that top, ωB97M-V at 25 °C settles it for all methods. Every method's barrier is along the path that is lowest by ωB97M-V, which needn't be its own lowest. Rates are Eyring's, with no tunnelling or recrossing. The continuum is that of pure water at 25 °C at every temperature, which is a rough stand-in for a hot or concentrated bath, and its own entropy is counted in the energy. Bringing molecules together costs a gas's entropy here, so a barrier from the separate reactants probably grows too fast with temperature, by roughly 15 kJ/mol in 100 K, and these rates give no reliable activation energy."}, "known_errors": "These calculations missed their check against measurements, in every method. On 31 measured rates of molecules in water, ωB97M-V's barriers are 13 kJ/mol (17%) off on average, which is over a hundredfold in rate. It orders 49 of 53 clearly different pairs of molecules' rates rightly, but its differences are about as far off as the measured ones are large. Against 19 etch rates of Si, Ge and their compounds, each taken as one site's barrier, it's 27 kJ/mol (30%) off, and orders only 16 of 21 clear pairs rightly, so it doesn't predict selectivities. Its 22 activation energies are 30 kJ/mol (51%) too low on average. No molecule tested an oxidation, fluoride's attack on Si, or any bond of Si or Ge but Si–O, and nothing tested HfO₂, ZrO₂, a low-k film or any III–V compound but AlN. For Si–N bonds, ωB97M-V's barriers are 38 kJ/mol (40%) too low on average against six etch rates of silicon nitride, and they wrongly make it faster than silica in dilute HF. In our own tests, three new searches in place of the one, with an earlier and less thorough way of following them up, moved 102 barriers by 4 kJ/mol (6%) on average, 13 of them by over 10, and by at most 26. Converging and vibrating the structures again in a triple-zeta basis on every atom moved 21 smaller cases' barriers by 1.2 kJ/mol (1.4%) on average, and by at most 4. The forces leave out the grid's response. Adding it, on a finer grid, moved 34 structures' free energies by 0.3 kJ/mol on average (0.4% of a typical barrier), and by at most 3.", "separate_reactants": {"about": "The zero of every level is the cluster alone at 1 mol/L, and the etchant together with its waters at 13.8 mol/L, which is pure water's 55.3 shared among such clusters, each in the continuum.", "cluster": {"centre": "Si2", "centre's_charge": 1.73, "centre's_neighbours": [{"atoms": "Si2–N5", "group": "NH₂, which leaves", "length_ang": 1.724, "bond_order": 0.8, "charge": -1.06, "hydrogen_bonds_accepted": 0}, {"atoms": "Si2–N1", "group": "NH₂", "length_ang": 1.724, "bond_order": 0.8, "charge": -1.06, "hydrogen_bonds_accepted": 0, "angle_from_the_leaving_atom": 103}, {"atoms": "Si2–N3", "group": "NH₂", "length_ang": 1.724, "bond_order": 0.8, "charge": -1.06, "hydrogen_bonds_accepted": 0, "angle_from_the_leaving_atom": 103}, {"atoms": "Si2–N4", "group": "NH₂", "length_ang": 1.724, "bond_order": 0.8, "charge": -1.06, "hydrogen_bonds_accepted": 0, "angle_from_the_leaving_atom": 123}], "highest_filled_eV": -9.204, "lowest_empty_eV": 0.841}, "etchant_with_its_waters": {"molecules": "4 H₂O", "highest_filled_eV": -11.552}}, "mechanism": "associative: the centre takes a new group, and the bond breaks afterwards", "lowest_path_found": [{"point": "the reactants' complex", "molecules": "SiH₈N₄ + 4 H₂O", "free_energy_at_25_C_kJ_per_mol": {"ωB97M-V": 12.5, "PBE0-D3(BJ)": 3.3, "r²SCAN-D4": 5.0, "LC-ωPBE-D3(BJ)": 9.3, "CCSD(T)": 15.0, "ωB97M-V in C-PCM": 20.9}, "energy_without_thermal_terms_by_ωB97M-V_kJ_per_mol": -37.9, "centre": "Si2", "centre's_charge": 1.75, "centre's_neighbours": [{"atoms": "Si2–N5", "group": "NH₂, which leaves", "length_ang": 1.738, "bond_order": 0.76, "charge": -1.02, "hydrogen_bonds_accepted": 1}, {"atoms": "Si2–N1", "group": "NH₂", "length_ang": 1.739, "bond_order": 0.75, "charge": -1.02, "hydrogen_bonds_accepted": 1, "angle_from_the_leaving_atom": 103}, {"atoms": "Si2–N3", "group": "NH₂", "length_ang": 1.714, "bond_order": 0.83, "charge": -1.05, "hydrogen_bonds_accepted": 0, "angle_from_the_leaving_atom": 110}, {"atoms": "Si2–N4", "group": "NH₂", "length_ang": 1.727, "bond_order": 0.79, "charge": -1.02, "hydrogen_bonds_accepted": 1, "angle_from_the_leaving_atom": 115}]}, {"point": "saddle 1", "what": "Between the two ends of its descents, Si2–O7 forms.", "unstable_mode_per_cm": "117i", "that_mode_mostly_changes": ["Si2–O7"], "free_energy_at_25_C_kJ_per_mol": {"ωB97M-V": 74.8, "PBE0-D3(BJ)": 69.7, "r²SCAN-D4": 62.8, "LC-ωPBE-D3(BJ)": 72.1, "CCSD(T)": 83.5, "ωB97M-V in C-PCM": 78.3}, "energy_without_thermal_terms_by_ωB97M-V_kJ_per_mol": 27.3, "centre": "Si2", "centre's_charge": 1.74, "centre's_neighbours": [{"atoms": "Si2–N5", "group": "NH₂, which leaves", "length_ang": 1.727, "bond_order": 0.8, "charge": -1.06, "hydrogen_bonds_accepted": 0}, {"atoms": "Si2–N1", "group": "NH₃", "length_ang": 1.86, "bond_order": 0.52, "charge": -0.79, "hydrogen_bonds_accepted": 0, "angle_from_the_leaving_atom": 105}, {"atoms": "Si2–N3", "group": "NH₂", "length_ang": 1.706, "bond_order": 0.85, "charge": -1.04, "hydrogen_bonds_accepted": 0, "angle_from_the_leaving_atom": 102}, {"atoms": "Si2–N4", "group": "NH₂", "length_ang": 1.704, "bond_order": 0.85, "charge": -1.04, "hydrogen_bonds_accepted": 0, "angle_from_the_leaving_atom": 102}, {"atoms": "Si2–O7", "group": "OH", "length_ang": 2.57, "bond_order": 0.15, "charge": -0.92, "hydrogen_bonds_accepted": 2, "angle_from_the_leaving_atom": 178}]}, {"point": "intermediate 1", "what": "an adduct", "molecules": "SiH₁₀N₄O + 3 H₂O", "free_energy_at_25_C_kJ_per_mol": {"ωB97M-V": -5.3, "PBE0-D3(BJ)": -11.6, "r²SCAN-D4": -14.5, "LC-ωPBE-D3(BJ)": -10.8, "CCSD(T)": -4.7, "ωB97M-V in C-PCM": 10.2}, "energy_without_thermal_terms_by_ωB97M-V_kJ_per_mol": -65.4, "note": "It's the same molecule as intermediate 2, but for its conformer and any protons away from the centre, with a like group named as the one that leaves. So no saddle need be crossed between them.", "centre": "Si2", "centre's_charge": 1.74, "centre's_neighbours": [{"atoms": "Si2–N5", "group": "NH₂, which leaves", "length_ang": 1.761, "bond_order": 0.72, "charge": -1.01, "hydrogen_bonds_accepted": 1}, {"atoms": "Si2–N1", "group": "NH₂", "length_ang": 1.761, "bond_order": 0.73, "charge": -1.0, "hydrogen_bonds_accepted": 1, "angle_from_the_leaving_atom": 118}, {"atoms": "Si2–N3", "group": "NH₃", "length_ang": 2.107, "bond_order": 0.35, "charge": -0.77, "hydrogen_bonds_accepted": 0, "angle_from_the_leaving_atom": 86}, {"atoms": "Si2–N4", "group": "NH₂", "length_ang": 1.758, "bond_order": 0.74, "charge": -1.0, "hydrogen_bonds_accepted": 1, "angle_from_the_leaving_atom": 120}, {"atoms": "Si2–O7", "group": "OH", "length_ang": 1.734, "bond_order": 0.61, "charge": -0.96, "hydrogen_bonds_accepted": 0, "angle_from_the_leaving_atom": 97}]}, {"point": "intermediate 2", "what": "an adduct", "molecules": "SiH₁₀N₄O + 3 H₂O", "free_energy_at_25_C_kJ_per_mol": {"ωB97M-V": -5.2, "PBE0-D3(BJ)": -9.5, "r²SCAN-D4": -14.4, "LC-ωPBE-D3(BJ)": -8.1, "CCSD(T)": -3.7, "ωB97M-V in C-PCM": 4.6}, "energy_without_thermal_terms_by_ωB97M-V_kJ_per_mol": -70.0, "note": "It's the same molecule as intermediate 1, but for its conformer and any protons away from the centre, with a like group named as the one that leaves. So no saddle need be crossed between them.", "centre": "Si2", "centre's_charge": 1.73, "centre's_neighbours": [{"atoms": "Si2–N5", "group": "NH₃, which leaves", "length_ang": 2.085, "bond_order": 0.36, "charge": -0.77, "hydrogen_bonds_accepted": 0}, {"atoms": "Si2–N1", "group": "NH₂", "length_ang": 1.763, "bond_order": 0.72, "charge": -1.01, "hydrogen_bonds_accepted": 1, "angle_from_the_leaving_atom": 87}, {"atoms": "Si2–N3", "group": "NH₂", "length_ang": 1.733, "bond_order": 0.8, "charge": -1.05, "hydrogen_bonds_accepted": 0, "angle_from_the_leaving_atom": 87}, {"atoms": "Si2–N4", "group": "NH₂", "length_ang": 1.765, "bond_order": 0.72, "charge": -1.01, "hydrogen_bonds_accepted": 1, "angle_from_the_leaving_atom": 85}, {"atoms": "Si2–O6", "group": "OH", "length_ang": 1.757, "bond_order": 0.57, "charge": -0.9, "hydrogen_bonds_accepted": 1, "angle_from_the_leaving_atom": 177}]}, {"point": "saddle 2", "what": "Between the two ends of its descents, Si2–N5 breaks.", "unstable_mode_per_cm": "69i", "that_mode_mostly_changes": ["Si2–N5"], "free_energy_at_25_C_kJ_per_mol": {"ωB97M-V": -5.0, "PBE0-D3(BJ)": -7.4, "r²SCAN-D4": -10.8, "LC-ωPBE-D3(BJ)": -5.5, "CCSD(T)": -2.1, "ωB97M-V in C-PCM": 5.9}, "energy_without_thermal_terms_by_ωB97M-V_kJ_per_mol": -50.2, "centre": "Si2", "centre's_charge": 1.79, "centre's_neighbours": [{"atoms": "Si2–N5", "group": "NH₃, which leaves", "length_ang": 2.77, "bond_order": 0.11, "charge": -0.85, "hydrogen_bonds_accepted": 0}, {"atoms": "Si2–N1", "group": "NH₂", "length_ang": 1.738, "bond_order": 0.75, "charge": -1.0, "hydrogen_bonds_accepted": 1, "angle_from_the_leaving_atom": 79}, {"atoms": "Si2–N3", "group": "NH₂", "length_ang": 1.742, "bond_order": 0.75, "charge": -1.01, "hydrogen_bonds_accepted": 1, "angle_from_the_leaving_atom": 78}, {"atoms": "Si2–N4", "group": "NH₂", "length_ang": 1.737, "bond_order": 0.76, "charge": -1.01, "hydrogen_bonds_accepted": 1, "angle_from_the_leaving_atom": 76}, {"atoms": "Si2–O6", "group": "OH", "length_ang": 1.675, "bond_order": 0.71, "charge": -0.93, "hydrogen_bonds_accepted": 0, "angle_from_the_leaving_atom": 177}]}, {"point": "the products' complex", "molecules": "SiH₉N₃O₂ + NH₃ + 2 H₂O", "free_energy_at_25_C_kJ_per_mol": {"ωB97M-V": -63.0, "PBE0-D3(BJ)": -64.9, "r²SCAN-D4": -78.3, "LC-ωPBE-D3(BJ)": -67.0, "CCSD(T)": -60.8, "ωB97M-V in C-PCM": -47.4}, "energy_without_thermal_terms_by_ωB97M-V_kJ_per_mol": -113.8, "centre": "Si2", "centre's_charge": 1.75, "centre's_neighbours": [{"atoms": "Si2–N5", "group": "NH₃, which leaves", "length_ang": 3.925, "bond_order": 0, "charge": -0.84, "hydrogen_bonds_accepted": 1}, {"atoms": "Si2–N1", "group": "NH₃", "length_ang": 2.006, "bond_order": 0.4, "charge": -0.76, "hydrogen_bonds_accepted": 0}, {"atoms": "Si2–N3", "group": "NH₃", "length_ang": 2.032, "bond_order": 0.39, "charge": -0.76, "hydrogen_bonds_accepted": 0}, {"atoms": "Si2–N4", "group": "NH₂", "length_ang": 1.735, "bond_order": 0.78, "charge": -1.06, "hydrogen_bonds_accepted": 0}, {"atoms": "Si2–O6", "group": "O", "length_ang": 1.61, "bond_order": 0.89, "charge": -1.1, "hydrogen_bonds_accepted": 2}, {"atoms": "Si2–O8", "group": "OH", "length_ang": 1.671, "bond_order": 0.7, "charge": -0.97, "hydrogen_bonds_accepted": 0}], "imaginary_modes_counted_as_real_per_cm": ["23i"]}], "barrier": {"at_25_C_kJ_per_mol": {"ωB97M-V": 74.8, "PBE0-D3(BJ)": 69.7, "r²SCAN-D4": 62.8, "LC-ωPBE-D3(BJ)": 72.1, "CCSD(T)": 83.5, "ωB97M-V in C-PCM": 78.3}, "range_over_the_methods_kJ_per_mol": 20.7, "that_range_as_percent_of_ωB97M-V's_barrier": 28, "by_ωB97M-V_it_runs": "from the separate reactants to saddle 1", "its_parts_by_ωB97M-V_kJ_per_mol": {"energy_in_a_vacuum": 34.0, "the_continuum": -6.7, "zero_point_energy": 5.0, "thermal_enthalpy": -0.9, "minus_T_times_entropy": 43.4}, "the_same_rise_by_the_structures'_B3LYP-D4_kJ_per_mol": 72.3}, "rates": [{"celsius": 25, "barrier_by_ωB97M-V_kJ_per_mol": 74.8, "log10_of_the_rate_per_second_in_pure_water": {"ωB97M-V": -0.3, "PBE0-D3(BJ)": 0.6, "r²SCAN-D4": 1.8, "LC-ωPBE-D3(BJ)": 0.2, "CCSD(T)": -1.8, "ωB97M-V in C-PCM": -0.9}}, {"celsius": 80, "barrier_by_ωB97M-V_kJ_per_mol": 83.5, "log10_of_the_rate_per_second_in_pure_water": {"ωB97M-V": 0.5, "PBE0-D3(BJ)": 1.3, "r²SCAN-D4": 2.3, "LC-ωPBE-D3(BJ)": 0.9, "CCSD(T)": -0.8, "ωB97M-V in C-PCM": 0.0}}, {"celsius": 160, "barrier_by_ωB97M-V_kJ_per_mol": 96.4, "log10_of_the_rate_per_second_in_pure_water": {"ωB97M-V": 1.3, "PBE0-D3(BJ)": 1.9, "r²SCAN-D4": 2.8, "LC-ωPBE-D3(BJ)": 1.7, "CCSD(T)": 0.3, "ωB97M-V in C-PCM": 0.9}}], "another_path": {"mechanism": "associative: the centre takes a new group, and the bond breaks afterwards", "points": ["the reactants' complex", {"point": "saddle 3", "what": "Between the two ends of its descents, Si2–O8 forms.", "unstable_mode_per_cm": "112i", "that_mode_mostly_changes": ["Si2–O8"], "free_energy_at_25_C_kJ_per_mol": {"ωB97M-V": 77.1, "PBE0-D3(BJ)": 71.1, "r²SCAN-D4": 64.3, "LC-ωPBE-D3(BJ)": 74.6, "CCSD(T)": 85.7, "ωB97M-V in C-PCM": 82.6}, "energy_without_thermal_terms_by_ωB97M-V_kJ_per_mol": 25.4, "centre": "Si2", "centre's_charge": 1.74, "centre's_neighbours": [{"atoms": "Si2–N5", "group": "NH₃, which leaves", "length_ang": 1.865, "bond_order": 0.52, "charge": -0.78, "hydrogen_bonds_accepted": 0}, {"atoms": "Si2–N1", "group": "NH₂", "length_ang": 1.721, "bond_order": 0.82, "charge": -1.06, "hydrogen_bonds_accepted": 0, "angle_from_the_leaving_atom": 105}, {"atoms": "Si2–N3", "group": "NH₂", "length_ang": 1.698, "bond_order": 0.87, "charge": -1.03, "hydrogen_bonds_accepted": 0, "angle_from_the_leaving_atom": 107}, {"atoms": "Si2–N4", "group": "NH₂", "length_ang": 1.721, "bond_order": 0.81, "charge": -1.02, "hydrogen_bonds_accepted": 1, "angle_from_the_leaving_atom": 107}, {"atoms": "Si2–O8", "group": "OH", "length_ang": 2.599, "bond_order": 0.14, "charge": -0.93, "hydrogen_bonds_accepted": 2, "angle_from_the_leaving_atom": 73}]}, "intermediate 2", "saddle 2", "the products' complex"], "barrier_at_25_C_kJ_per_mol": {"ωB97M-V": 77.1, "PBE0-D3(BJ)": 71.1, "r²SCAN-D4": 64.3, "LC-ωPBE-D3(BJ)": 74.6, "CCSD(T)": 85.7, "ωB97M-V in C-PCM": 82.6}}, "net_reaction": {"about": "That bond's reaction with the neutral reagent, between separate molecules in the continuum with no explicit water, each at 1 mol/L but for water, which is pure. Against eight measured equilibria, ωB97M-V's net reactions are 28 kJ/mol (109%) too favourable for the four in which HF replaces a borate's OH, and 6 (47%) off on average for the rest.", "smiles": "N[Si](N)(N)N + O >> N + N[Si](N)(N)O", "free_energy_at_25_C_kJ_per_mol": {"ωB97M-V": -51.2, "PBE0-D3(BJ)": -48.8, "r²SCAN-D4": -53.6, "LC-ωPBE-D3(BJ)": -48.7, "CCSD(T)": -50.5, "ωB97M-V in C-PCM": -54.9}, "energy_without_thermal_terms_by_ωB97M-V_kJ_per_mol": -41.9}, "other_saddles_or_held_points": {"about": "These are the structures' own B3LYP-D4 energies, with no thermal terms, above the reactants' complex. None is on the paths above.", "list": [{"between": ["intermediate 2", "an adduct"], "is_a_saddle": true, "energy_kJ_per_mol": 64.2, "changing_bonds_ang": ["O–H 1.31", "O–H 1.47", "O–H 1.14", "O–H 1.05"]}, {"between": ["the reactants' complex", "an adduct"], "is_a_saddle": true, "energy_kJ_per_mol": 84.3, "changing_bonds_ang": ["Si–O 2.52"]}]}, "starts_in_the_search": 8576, "series": ["Si–NH₂, with NH₂ or OH on the centre, in which what changes is the number of OH groups on the centre", "Si–NH₂, with NH₂ or F on the centre, in which what changes is the number of F groups on the centre", "Si–NH₂, with NH₂ or NHSiH₃ on the centre, in which what changes is the number of NHSiH₃ groups on the centre", "Si(NH₂)₃ bound to N, in which what changes is the group that leaves", "Si(NH₂)₃–NH₂ with each etchant"], "structures_ang": {"the separate cluster": ["N -1.198 -1.166 0.421", "Si 0.000 -0.001 -0.001", "N 0.064 1.573 0.702", "N -0.334 0.322 -1.661", "N 1.466 -0.730 0.536", "H -1.166 -1.616 1.333", "H -2.162 -1.032 0.125", "H -0.646 2.262 0.464", "H 0.356 1.682 1.670", "H -0.529 -0.448 -2.296", "H 0.169 1.063 -2.143", "H 2.333 -0.197 0.517", "H 1.647 -1.711 0.332"], "the reactants' complex": ["N 1.242 0.880 -0.331", "Si 0.933 -0.012 1.130", "N 2.219 -0.665 2.055", "N 0.037 -1.392 0.608", "N 0.042 1.129 2.093", "O 0.921 -2.305 -1.982", "O -1.294 1.222 -1.545", "O -2.566 1.103 0.975", "O -1.291 -0.984 -3.149", "H 1.755 0.377 -1.056", "H 1.665 1.803 -0.223", "H 2.795 -0.049 2.625", "H 2.778 -1.433 1.685", "H -0.865 -1.217 0.164", "H -0.066 -2.156 1.275", "H 0.283 2.115 1.980", "H -0.033 0.929 3.091", "H 0.726 -2.065 -1.045", "H 0.191 -1.870 -2.475", "H -0.381 1.156 -1.156", "H -1.876 1.192 -0.753", "H -3.011 1.926 1.228", "H -1.683 1.135 1.436", "H -1.182 -0.651 -4.052", "H -1.339 -0.171 -2.581"], "saddle 1": ["N -1.306 -0.219 0.013", "Si -0.065 -0.085 -1.366", "N 0.467 -1.671 -1.701", "N 0.819 1.357 -1.157", "N -1.007 0.281 -2.767", "O 1.274 1.379 2.371", "O 1.269 -0.600 0.769", "O -1.271 2.054 1.796", "O -0.234 -2.390 1.798", "H -2.252 -0.339 -0.363", "H -1.120 -1.022 0.638", "H 1.099 -2.163 -1.079", "H 0.574 -1.957 -2.671", "H 1.000 1.949 -1.963", "H 1.525 1.444 -0.435", "H -1.629 -0.420 -3.162", "H -1.403 1.211 -2.886", "H -0.327 1.881 2.063", "H 1.382 1.029 3.267", "H 2.165 -0.841 0.499", "H 1.315 0.554 1.740", "H -1.327 0.632 0.616", "H -1.244 2.890 1.307", "H 0.472 -1.756 1.406", "H -0.176 -3.199 1.268"], "intermediate 1": ["N 0.575 0.793 0.883", "Si 0.046 -0.682 0.078", "N 0.078 0.489 -1.674", "N -1.656 -0.907 -0.298", "N 1.269 -1.671 -0.715", "O 3.727 -0.364 -0.361", "O 0.021 -1.540 1.585", "O -3.308 1.304 0.355", "O -1.287 2.663 1.744", "H 1.167 1.430 0.353", "H 1.032 0.615 1.777", "H 1.010 0.858 -1.883", "H -0.547 1.296 -1.593", "H -1.930 -0.977 -1.277", "H -2.118 -1.656 0.218", "H -0.220 -0.026 -2.508", "H 1.230 -1.777 -1.728", "H 4.373 -0.881 -0.864", "H 2.861 -0.846 -0.490", "H 1.415 -2.591 -0.301", "H -0.320 -2.443 1.531", "H -2.733 0.524 0.132", "H -2.704 1.871 0.884", "H -0.633 1.960 1.449", "H -1.350 2.557 2.705"], "intermediate 2": ["N 0.395 0.885 -1.129", "Si -0.685 -0.407 -0.607", "N -1.784 -1.195 -1.691", "N -0.872 -0.637 1.132", "N -2.139 1.070 -0.377", "O 0.607 -1.586 -0.780", "O 0.348 1.399 2.659", "O 2.837 -1.294 0.744", "O 2.406 1.493 0.734", "H -0.019 1.750 -1.472", "H 1.086 0.578 -1.813", "H -2.642 -0.778 -2.039", "H -1.449 -1.923 -2.315", "H -3.026 0.701 -0.022", "H -0.447 -1.488 1.499", "H -2.357 1.551 -1.255", "H -1.839 1.790 0.286", "H 0.325 -2.497 -0.618", "H 2.039 -1.419 0.163", "H -1.813 -0.565 1.517", "H -0.106 0.681 2.138", "H 2.737 0.574 0.831", "H 3.585 -1.608 0.214", "H 1.660 1.367 0.081", "H 1.152 1.559 2.120"], "saddle 2": ["N -0.122 -1.127 -0.529", "Si 0.490 0.500 -0.524", "N 2.024 0.720 0.272", "N -0.722 1.716 -0.263", "N -0.199 0.171 2.139", "O 0.865 0.616 -2.152", "O -2.578 -1.518 -1.792", "O -3.381 0.701 -0.238", "O 3.214 -1.812 0.604", "H -0.279 -1.546 0.385", "H 0.471 -1.764 -1.065", "H 2.701 1.275 -0.255", "H 2.002 1.060 1.232", "H -0.766 2.424 -0.997", "H -0.719 2.183 0.642", "H -1.190 -0.074 2.213", "H -0.072 1.010 2.711", "H 1.285 1.434 -2.453", "H 0.320 -0.575 2.609", "H -2.869 -2.400 -1.517", "H -1.686 -1.392 -1.353", "H -2.458 1.066 -0.230", "H -3.281 -0.116 -0.771", "H 2.815 -0.906 0.482", "H 4.134 -1.643 0.851"], "the products' complex": ["N 2.125 1.397 -0.169", "Si 0.207 0.819 -0.070", "N -1.755 0.356 0.185", "N -0.251 2.493 -0.073", "N -1.126 -1.586 2.731", "O 0.307 -0.094 -1.391", "O 2.470 -0.587 -2.734", "O 0.592 0.128 1.403", "O -0.787 -2.452 -1.258", "H 2.736 0.577 -0.144", "H 2.344 1.896 -1.035", "H -1.883 -0.659 0.184", "H -2.314 0.711 -0.596", "H 2.252 -1.350 -3.289", "H -1.996 -1.165 3.066", "H -1.394 -2.389 2.157", "H -0.653 -1.965 3.555", "H -0.369 -1.529 -1.333", "H -2.177 0.716 1.045", "H 1.620 -0.395 -2.206", "H 2.411 2.000 0.608", "H -1.213 2.793 -0.202", "H -0.068 -0.469 1.858", "H 0.392 3.229 -0.349", "H -1.471 -2.474 -1.943"], "saddle 3": ["N -1.424 2.227 -1.332", "Si -0.266 1.049 -0.850", "N 0.445 0.575 -2.316", "N 0.441 1.787 0.535", "N -1.281 -0.388 -0.231", "O -0.899 0.363 2.682", "O 1.227 -1.380 2.460", "O 1.400 -0.767 -0.027", "O 0.259 -2.775 -1.098", "H -2.020 2.063 -2.141", "H -1.915 2.781 -0.635", "H 1.191 -0.110 -2.360", "H 0.443 1.216 -3.106", "H 0.463 2.806 0.537", "H 1.324 1.404 0.862", "H -1.341 -0.377 0.801", "H -0.898 -1.310 -0.510", "H -0.507 1.041 2.085", "H -0.182 -0.316 2.732", "H 1.029 -2.327 2.490", "H 1.338 -1.154 1.459", "H -2.242 -0.335 -0.585", "H 2.296 -0.540 -0.311", "H 0.277 -3.501 -0.458", "H 0.840 -2.032 -0.685"]}, "run_times": ["search by a learned potential (OrbMol-v2) plus a model of solvation (25 atoms): 885 s on 32 vCPUs (AMD EPYC).", "convergence of saddles, with the descents to their ends, by B3LYP-D4 in C-PCM water, in PySCF, 5 runs (25 atoms): 265 to 589 s each on 8 vCPUs (AMD EPYC).", "relaxation of the lowest candidates by B3LYP-D4 in C-PCM water, in PySCF, 4 runs (25 atoms): 264 to 424 s each on 8 vCPUs (AMD EPYC, Intel Xeon).", "vibrations by B3LYP-D4 in C-PCM water, in PySCF, 7 runs (25 atoms): 425 to 658 s each on 16 vCPUs (AMD EPYC).", "def2-TZVPD single points in PySCF, in four functionals in SMD water, and in ωB97M-V also in C-PCM and a vacuum, 13 runs (3 to 25 atoms): 14 to 759 s each on 4 vCPUs (AMD EPYC, Intel Xeon).", "search by a learned potential (OrbMol-v2) plus a model of solvation, 4 runs (12 to 13 atoms): 99 to 287 s each on 16 vCPUs (AMD EPYC).", "relaxation of the lowest candidates by B3LYP-D4 in C-PCM water, in PySCF, 5 runs (3 to 13 atoms): 17 to 146 s each on 4 vCPUs (AMD EPYC, Intel Xeon).", "vibrations by B3LYP-D4 in C-PCM water, in PySCF, 5 runs (3 to 13 atoms): 7 to 235 s each on 4 vCPUs (AMD EPYC, Intel Xeon).", "search by a learned potential (OrbMol-v2) plus a model of solvation, 2 runs (3 to 4 atoms): 10 to 14 s each on 4 vCPUs (AMD EPYC)."]}